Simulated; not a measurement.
{"step": "cod* → cyclo[CCH2CH2CHCHCH2CH2CH]* + H*", "abbreviations": {"cod": "1,5-cyclooctadiene, C8H12"}, "face": "Ir(111)", "about": "Part of a network of reactions for the thermal atomic layer deposition of Ir on itself. The slab was cut from the crystal at rev-vdW-DF2's lattice (a = 3.859 Å), and is 11.1 Å thick, with its lowest 67% of atoms held. In rev-vdW-DF2's tests of this slab with Cl, CO and an adatom, a finer k-mesh than the energies' moved an energy of adsorption by up to 0.02 eV (1.0%), a wider cell (where the site was the same) by 0.05 eV (2.3%), and more held layers by 0.06 eV (2.9%), where the percentages are of those energies' mean size.", "method": "Plane-wave PAW DFT in our DFT code. rev-vdW-DF2 made the structures and vibrations, from starts that learned potentials proposed, and r²SCAN+rVV10, optB88-vdW and RPBE are single points on those structures. optB88-vdW is close kin to rev-vdW-DF2, so their agreement shows little, and RPBE has no dispersion, so it binds large fragments too weakly. A star marks what is adsorbed. Each fragment is alone in its cell on a clean face, where a film that grows is crowded and rough. Energies are electronic, with no zero-point energy unless they say so. The slab is Ir96, with its lowest 64 atoms held, in a cell of 1.03 nm² by 27.5 Å, with a dipole correction. Its k-mesh is 2×2 shifted for structures and 3×3 shifted for energies, which are extrapolated from a Gaussian smearing of 0.2 eV. Each energy had a search for lower electronic states. rev-vdW-DF2's also tested for a magnet, and the other methods have spin only where it found one. Wavenumbers are with the slab held still, so by the reduced mass the stretch of a bond to one of its atoms is too low, by up to about half where that atom is much the lighter. Reactants and products are each at their lowest found, and apart, from runs that aren't among those timed here. Free molecules and solids were relaxed in rev-vdW-DF2 too, in cells and meshes of their own, and each method has one cutoff for them and the slab. Atoms count as bonded within 1.22 times the sum of their covalent radii plus 0.1 Å, and hollows of different stacking aren't told apart.", "search": "The learned potential PET-MAD began 18 scans and 40 guesses with the bonds half made, and refined the lowest, which it also tried at 24 other places. Another learned potential climbed from 32 copies of the lowest tops. DFT tried 2 of the lowest paths, and a lower one may exist. Moves between sites and conformers are taken to be faster than the step. One calculator jumped between all these structures, which is the likely cause of any warning on its trajectory's energy.", "known_errors": ["Against 15 barriers of small molecules on Ru, Rh, Ir and NiAl, derived from measurements (three are those of functionals that match molecular beams, one of them RPBE), the mean absolute error was 0.41 eV (46% of the mean size) in rev-vdW-DF2, 0.50 (55%) in r²SCAN+rVV10, 0.35 (39%) in optB88-vdW and 0.16 (18%) in RPBE. On average rev-vdW-DF2 put the 7 from the gas 0.56 eV (77%) too low, the 5 splittings on the surface 0.29 eV (31%) too low and the 3 recombinations 0.28 eV (22%) too high. In rev-vdW-DF2, 29 differences between them of over 0.2 eV (0.87 on average) were 58% off, and 86% had the right sign. So rev-vdW-DF2 missed our pass mark (0.2 eV and 25%, with differences under 50% off and 85% right in sign). RPBE met it. Trends between faces are barely tested. No measured case had a halogen, a precursor or a large ligand, or was on Mo or a silicide.", "A random 162 steps were searched again on PET-MAD alone, about three times as hard and from another seed. In rev-vdW-DF2 its top was over 0.1 eV lower (about 14% of a typical barrier) in 24, and that much higher in 11. Only 10 of the lower ones were converged saddles that lead to the products, and those were at most 0.5 eV lower.", "As a test of the program alone, VASP made r²SCAN+rVV10 single points on the same structures for 1099 steps of smaller fragments without spin. Its barriers differed from our DFT code's by a mean 0.004 eV (0.6% of their mean size), and by at most 0.03."], "outcome": "The top is a saddle that was converged on DFT's forces, with a negative curvature along its mode. DFT relaxations from its two sides gave the structures before and after it. Those could stop at 0.05 eV/Å, so either may be a shelf and no true minimum.", "top_above_the_reactants_eV": {"rev-vdW-DF2": 0.13, "r²SCAN+rVV10": 0.09, "optB88-vdW": 0.25, "RPBE": 0.22, "range": "0.16 eV, 93% of their mean size (0.16 eV without RPBE)"}, "top_above_the_free_molecule_eV": {"rev-vdW-DF2": -1.95, "r²SCAN+rVV10": -2.45, "optB88-vdW": -1.71, "RPBE": 0.27, "range": "2.72 eV, 171% of their mean size (0.74 eV without RPBE)", "signs": "differ, but only by RPBE's"}, "reaction_energy_eV": {"rev-vdW-DF2": -0.43, "r²SCAN+rVV10": -0.46, "optB88-vdW": -0.35, "RPBE": -0.35, "range": "0.11 eV, 28% of their mean size (0.11 eV without RPBE)", "signs": "agree"}, "rates": {"about": "By transition-state theory, at kT/h over the highest in free energy of the top and the two sides, with no tunnelling, diffusion or count of equivalent paths. Where two fragments meet, a constant is per site, and is to be multiplied by both coverages. The adsorbate's atoms vibrate harmonically on a rigid slab, with imaginary modes and those under 50 cm⁻¹ raised to that, which understates the entropy of what is loosely bound.", "°C": [200, 300, 400], "forward": {"rev-vdW-DF2_zero_point_change_to_the_top_eV": -0.14, "rev-vdW-DF2_prefactor_over_the_top_at_300_°C_per_s": "3.3e+12", "log10_rate_constant_per_s": {"rev-vdW-DF2": [12.6, 12.6, 12.6], "r²SCAN+rVV10": [13.0, 12.9, 12.9], "optB88-vdW": [11.3, 11.5, 11.7], "RPBE": [11.5, 11.8, 11.9], "range": [1.7, 1.4, 1.2], "range_without_RPBE": [1.7, 1.4, 1.2]}}, "backward": {"rev-vdW-DF2_zero_point_change_to_the_top_eV": 0.0, "rev-vdW-DF2_prefactor_over_the_top_at_300_°C_per_s": "4.7e+12", "log10_rate_constant_per_s": {"rev-vdW-DF2": [6.8, 7.9, 8.6], "r²SCAN+rVV10": [6.9, 7.9, 8.6], "optB88-vdW": [6.4, 7.5, 8.3], "RPBE": [6.6, 7.7, 8.4], "range": [0.5, 0.4, 0.3], "range_without_RPBE": [0.5, 0.4, 0.3]}}, "from_the_gas": {"about": "Of an ideal gas that is trapped at every collision, and then either leaves or takes this step, on 15 sites a nm².", "collisions_per_site_and_s_at_10_Pa": [7800.0, 7100.0, 6500.0], "log10_chance_per_collision": {"rev-vdW-DF2": [0.0, 0.0, 0.0], "r²SCAN+rVV10": [0.0, 0.0, 0.0], "optB88-vdW": [0.0, 0.0, 0.0], "RPBE": [-8.1, -7.8, -7.6], "range": [8.1, 7.8, 7.6], "range_without_RPBE": [0.0, 0.0, 0.0]}}}, "in_rev-vdW-DF2": {"apart": {"cod*": "C to 1 Ir (×4)", "cyclo[CCH2CH2CHCHCH2CH2CH]*": "C to 2 Ir; C to 1 Ir (×3)", "H*": "H to 1 Ir"}, "along_the_path": {"before": {"eV_against_the_top_on_the_structures_mesh": -0.07, "parting_C13–H14_Å": 1.2, "bonded": "C to 1 Ir (×3); H to 1 Ir (×2); C to 2 Ir"}, "top": {"eV_against_the_top_on_the_structures_mesh": 0.0, "parting_C13–H14_Å": 1.46, "bonded": "C to 1 Ir (×3); C to 2 Ir; H to 1 Ir"}, "after": {"eV_against_the_top_on_the_structures_mesh": -0.45, "parting_C13–H14_Å": 2.85, "bonded": "C to 1 Ir (×3); C to 2 Ir; H to 3 Ir"}}, "at_the_top": {"bonds_to_the_slab_Å": {"C1–Ir(s)": [2.17], "C3–Ir(s)": [2.14], "C11–Ir(s)": [2.12], "C13–Ir(s)": [2.15, 2.19], "H14–Ir(s)": [1.66]}, "own_bonds_Å": {"C1–H2": 1.14, "C1–C3": 1.51, "C3–C5": 1.52, "C5–C8": 1.53, "C8–C11": 1.52, "C11–C13": 1.5, "C13–C15": 1.53, "C1–C18": 1.54, "C15–C18": 1.55}, "bader_charge_e": -0.24, "bader_charges_e": {"C1": -0.11, "C3": -0.09, "C5": 0.04, "C8": 0.05, "C11": -0.09, "C13": -0.18, "C15": 0.05, "C18": 0.05}, "work_function_eV": {"clean": 5.75, "with_it": 4.45}, "d_band_centre_of_the_bonded_atoms_when_clean_eV": -2.13, "largest_move_of_a_slab_atom_Å": 0.3, "wavenumbers_cm-1": "562i 106 145 153 177 196 239 269 307 354 406 452 515 546 570 639 664 689 752 779 801 820 869 946 950 979 984 994 1017 1054 1077 1130 1155 1178 1193 1214 1219 1229 1257 1272 1281 1296 1332 1345 1407 1414 1416 1434 1961 2446 2854 2874 2888 2899 2904 2930 2931 2954 2962 2980", "structure_Å": "C1 0.00 0.00 2.10; H2 -0.08 -1.13 1.98; C3 -1.42 0.51 2.16; H4 -2.10 -0.33 2.39; C5 -1.80 1.67 3.06; H6 -1.97 1.25 4.08; H7 -2.78 2.03 2.73; C8 -0.83 2.85 3.20; H9 -1.42 3.76 3.37; H10 -0.23 2.72 4.12; C11 0.16 3.16 2.09; H12 0.54 4.18 2.29; C13 1.33 2.26 1.84; H14 2.46 3.17 1.75; C15 1.90 1.45 3.01; H16 1.99 2.09 3.91; H17 2.91 1.11 2.75; C18 0.98 0.23 3.26; H19 1.61 -0.66 3.38; H20 0.41 0.35 4.20; Ir(s) 0.90 0.82 0.30; Ir(s) -1.83 0.81 0.08; Ir(s) -0.49 3.22 0.07; Ir(s) 2.33 3.13 0.10"}}, "notes": ["No barrier was sought between the gas and its adsorbed state."], "run_times": ["a search for a fragment's poses with the learned potential PET-MAD (116 atoms): 300 s on 16 vCPUs (AMD EPYC).", "a search for a step's saddles with the learned potential PET-MAD (116 atoms): 1,335 s on 16 vCPUs (AMD EPYC).", "rev-vdW-DF2 search for a saddle and its ends in our DFT code, with the learned potential PET-MAD choosing the steps (116 atoms): 1,000 s on 16 vCPUs (AMD EPYC).", "rev-vdW-DF2 relaxation of a slab in our DFT code (96 atoms): 58 s on 16 vCPUs (AMD EPYC).", "rev-vdW-DF2 single point on a slab in our DFT code, with a search for lower electronic states, 3 runs (96 to 116 atoms): 30 to 708 s each on 16 vCPUs (AMD EPYC).", "r²SCAN+rVV10 single point on a slab in our DFT code, with a search for lower electronic states, 2 runs (96 to 116 atoms): 206 to 417 s each on 16 vCPUs (AMD EPYC).", "optB88-vdW single point on a slab in our DFT code, with a search for lower electronic states, 2 runs (96 to 116 atoms): 52 to 116 s each on 16 vCPUs (AMD EPYC).", "RPBE single point on a slab in our DFT code, with a search for lower electronic states, 2 runs (96 to 116 atoms): 39 to 97 s each on 16 vCPUs (AMD EPYC).", "searches for saddles and their ends with a learned potential, and not DFT (116 atoms): 6 s on one shared H100.", "rev-vdW-DF2 force constants of an adsorbate by finite differences in our DFT code, 4 runs (116 atoms): 777 to 1,116 s each on 16 vCPUs (AMD EPYC)."]}